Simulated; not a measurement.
{"formula": "Tl2Pb3CeSe6", "space_group": "C2/m", "property": "orbital make-up of the electronic states", "method": {"name": "r²SCAN+rVV10, with Löwdin's projections of the states", "program": "our DFT code", "known_error": "In our tests on 61 crystals, our DFT code and VASP agreed within 0.05 eV on a centre and 1 point on a share nine times in ten, but another choice of orbitals often changes a share by 10 to 60% of itself, and typically moves a centre by 0.1 eV, or by 0.3 for an early metal's d and 0.7 for a metal's p."}, "notes": ["Our DFT code projects the states on free atoms' orbitals, made orthogonal by Löwdin's method, and our own script averages over energy, so counts and shares are approximate.", "A shell's centre is the mean energy of the middle 80% of its filled states, over all its element's atoms, and its marks are the means around their 10% and 90% points. Its count includes its share of the bonds, so a formally empty shell has one too.", "Energies are from the valence-band top, and states are counted down to −12 eV, or −17 for Tl 6s, Tl 6p, Pb 6s, Pb 6p, Ce 5d and Se 4p. A shell may have gaps between its marks, so its centre is a mean and needn't be a level. Weight in a distant band can pull a mark far out, and the centre too.", "The shares of the highest filled and the lowest empty state are means over any states that are degenerate with them. Those within 0.3 eV can differ, since a flatter band nearby can outweigh that state.", "The rest of the states lies in shells that aren't named, such as most elements' outer s, or in no orbital, as between the atoms. Most metals' empty p shells aren't projected on, so their neighbours' counts and shares take in part of that weight.", "The d shell of Ce is wide enough to take in part of the neighbours' states, so its weight in the filled states can be too high.", "These states are calculated without spin–orbit coupling, which would split Ce 4f, Pb 6p, Se 4p and Tl 6p.", "The remaining notes are on the crystal's structure and ground state.", "r²SCAN leaves the 4f electron of trivalent Ce at the Fermi level, which can make an insulator a metal. A partly filled 4f shell has several states in r²SCAN, and a calculation can end in one that is up to 0.1 eV per atom above the lowest.", "Without spin–orbit coupling, the gap in r²SCAN+rVV10 of a compound of Pb, Bi or Po can be far wider than the real one, as it is in PbTe and Bi₂Te₃."], "caution": "The crystal's structure or ground state is in some doubt; see the notes after the results.", "structure": {"cell": {"a": 7.701, "b": 13.238, "c": 7.417, "beta": 109.9}, "sites": [["Tl", "4g", 0, 0.1683, 0], ["Pb", "2c", 0, 0, 0.5], ["Pb", "4h", 0, 0.3368, 0.5], ["Ce", "2b", 0, 0.5, 0], ["Se", "4i", 0.2803, 0, 0.2557], ["Se", "8j", 0.2317, 0.3499, 0.2431]], "relaxed_in": "r²SCAN+rVV10", "starting_structure": "a calculated one from the Alexandria database"}, "values": {"filled_shells": {"Tl 6s": {"electrons_per_atom": 1.9, "centre_eV": -4.22, "lower_mark_eV": -5.6, "upper_mark_eV": -0.4}, "Tl 6p": {"electrons_per_atom": 1.1, "centre_eV": null, "lower_mark_eV": null, "upper_mark_eV": -1.2}, "Pb 6s": {"electrons_per_atom": 1.9, "centre_eV": -7.29, "lower_mark_eV": -9.1, "upper_mark_eV": -1.6}, "Pb 6p": {"electrons_per_atom": 1.6, "centre_eV": null, "lower_mark_eV": null, "upper_mark_eV": -1.3}, "Ce 5d": {"electrons_per_atom": 2.1, "centre_eV": null, "lower_mark_eV": null, "upper_mark_eV": -0.6}, "Ce 4f": {"electrons_per_atom": 1.0, "centre_eV": -1.0, "lower_mark_eV": -2.0, "upper_mark_eV": -0.2}, "Se 4p": {"electrons_per_atom": 4.5, "centre_eV": -2.12, "lower_mark_eV": -4.5, "upper_mark_eV": -0.8}}, "shares_within_0.3_eV_of_the_valence_band_top_percent": {"Se 4p": 51, "Tl 6s": 19, "Ce 4f": 11, "Ce 5d": 7, "Pb 6s": 5, "Pb 6p": 4, "Tl 6p": 1, "the rest": 2}, "shares_within_0.3_eV_of_the_conduction_band_bottom_percent": {"Ce 4f": 95, "Se 4p": 3, "Pb 6p": 1}, "shares_of_the_highest_filled_state_percent": {"Se 4p": 45, "Tl 6s": 21, "Ce 4f": 18, "Ce 5d": 9, "Pb 6s": 4, "Pb 6p": 1, "the rest": 1}, "shares_of_the_lowest_empty_state_percent": {"Ce 4f": 99}}, "ground_state": {"method": "r²SCAN+rVV10", "program": "our DFT code", "energy_above_hull_meV_per_atom": 24, "magnetic_order": "none"}, "notes_on_the_results": {"notes": ["Part of Tl 6p lies far down, among the s bands, which pull its lower mark down to −12.5 eV, and can pull its centre too, which comes out at −4.29 eV, so neither is given as a value.", "Part of Pb 6p lies far down, among the s bands, which pull its lower mark down to −11.3 eV, and can pull its centre too, which comes out at −3.52 eV, so neither is given as a value.", "Part of Ce 5d lies far down, among the s bands, which pull its lower mark down to −11.8 eV, and can pull its centre too, which comes out at −3.33 eV, so neither is given as a value.", "The remaining notes are on the crystal's structure and ground state.", "Its Ce comes out tetravalent, with no moment, which is doubtful in a compound without N, O, F or Cl: in our tests Ce was trivalent in all 30 such compounds that had a gap and a measured structure, though most of their formulas ask for that. So the real crystal, if it exists, may have moments on Ce, and then a narrower gap or none, whatever the method's usual error."]}, "run_times": {"this_property": ["Our DFT code, r²SCAN+rVV10 single point with density of states (12 atoms, 5×5×5 k-mesh, 648-point k-mesh for the density of states): 75 s on 16 vCPUs (Intel Xeon)."]}}